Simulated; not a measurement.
{"formula": "TiO2", "space_group": "P4_2/mnm", "property": "point defect", "of": {"defect": "Co on Ti's site"}, "method": {"name": "HSE06 supercell at one k-point, with the atoms relaxed from where r²SCAN left them after a search in PBEsol, and corrected for its size", "program": "VASP 6.6.1, with our DFT code for the band gap and the permittivities, and pydefect 0.10.1 for the correction", "known_error": "Twelve levels of V to Ni in five semiconductors, none an oxide or halide, lay 0.2 eV too near the valence band on average and up to 0.75; those tests had no relaxation in the hybrid. This method failed a later check on 3d metals on a host atom's site, though it would have passed without the cases in Ge. It missed 10 of 29 measured levels, and we allowed at most a fifth. With each missed one put at a band edge, it was off by 22% of the gap on average, and a guess of mid-gap by 22%. That leaves out 16 more, which it hadn't settled or hadn't been run for. Of the 14 in hosts other than Ge it missed 1, and was off by 9%, against that guess's 22%."}, "notes": ["Charges from +1 to −3 were calculated, in a supercell of 78 atoms whose images lie 9.7 Å apart. There, at one mean-value k-point, away from Γ, VASP relaxed 30 defect structures with PBEsol, and then, with r²SCAN, the best at each charge that the defect held. A relaxation stops, often at its first step in the second functional, once it is predicted to gain under 4 meV more in the first or 8 meV in the second, and that gain is counted. One that runs out of steps may have up to 50 meV left. The size correction (after Kumagai and Oba) uses a static permittivity of over 200.", "The remaining notes are on the crystal's structure and ground state.", "A real form can lie above another if it is made at high pressure or temperature. DFT can also misrank two forms, as r²SCAN puts rutile above anatase, and hcp Co above bcc.", "The gap in r²SCAN is typically 20 to 30% too narrow, by our tests."], "caution": "Some of these results are doubtful; see the notes after them.", "values": {"stable_charges": null, "transition_levels": null}, "structure": {"cell": {"a": 4.597, "c": 2.954}, "sites": [["Ti", "2a", 0, 0, 0], ["O", "4f", 0.3046, 0.3046, 0]], "relaxed_in": "r²SCAN", "starting_structure": "a measured one from the Crystallography Open Database"}, "ground_state": {"method": "r²SCAN", "program": "our DFT code", "energy_above_hull_meV_per_atom": 14, "magnetic_order": "none"}, "notes_on_the_results": {"notes": ["VASP then relaxed the perfect cell and five of the defect's structures in HSE06, on the same lattice. The perfect cell's atoms moved by up to 0.01 Å, which gained 0.03 eV, and the defect's structures were given the same moves beforehand. The valence-band top is the perfect cell's highest level, moved by r²SCAN's step from its k-point to the true top. The gap of 3.40 eV is HSE06's by our DFT code on r²SCAN's structure, plus the 0.02 eV by which relaxing widened it at the cell's k-point.", "With r²SCAN, VASP also ran the states that are stable or nearly so in a larger supercell, of 192 atoms whose images lie 13.0 Å apart, but at a charge of −3, a carrier that was held in the first cell didn't stay localised there. So they all keep the first cell's energies, of which that state's is less sure than usual.", "Its levels in HSE06 aren't settled, since not every run finished soundly.", "Counting from the valence-band top, the study from r²SCAN's energies, in HSE06's gap of 3.38 eV on r²SCAN's structure, has (+1/0) at 0.56 eV; (0/−1) at 0.97 eV; (−1/−2) at 1.86 eV; (−2/−3) at 3.03 eV.", "These further numbers aren't settled. By HSE06's own states, at 0, −1 and −2, (0/−1) lies 0.57 eV above the valence-band top, and (−1/−2) lies 1.27 eV above the valence-band top.", "This defect has settled charges or levels only in r²SCAN, so no other functional confirms them.", "Across a series of dopants on Ti's site in this crystal, r²SCAN, HSE06 and DD-RSH-CAM mostly agree on the trend of the levels that all three give as values. Among 10 dopants, 41 pairs of those levels have the same charges and lie at least 5% of the gap apart in some functional, and all three put 37 of these pairs in the same order. That leaves out any level that one of them doesn't settle, on which they may agree less. On whether a dopant can turn positive, negative, both or neither anywhere in the gap, they agree for 12 of the 13 whose stable charges all three give.", "The remaining notes are on the crystal's structure and ground state.", "The crystal lies 14 meV per atom above another structure of this formula, a measured one (COD 7206075) in space group I4_1/amd."]}, "run_times": {"this_property": ["Our DFT code, r²SCAN single point (6 atoms, 144 k-points): 5 s on 4 vCPUs (AMD EPYC).", "Our DFT code, HSE06 single point with band energies (6 atoms, 200 k-points, bands at 3 k-points): 17 s on 16 vCPUs (AMD EPYC).", "Our DFT code, r²SCAN single point with band energies (6 atoms, 490 k-points, bands at 4 k-points): 9 s on 4 vCPUs (Intel Xeon).", "Our DFT code, r²SCAN DFPT Γ-point phonons, permittivity and Born charges with their ground state (6 atoms, 216 k-points, further k-points of its own for the field's response): 23 s on 4 vCPUs (AMD EPYC).", "Our DFT code, r²SCAN DFPT Γ-point phonons with their ground state (6 atoms, 882 k-points): 14 s on 16 vCPUs (AMD EPYC).", "pydefect, finite-size charge corrections, 40 runs: 2 to 3 s each on 4 vCPUs, summing to 83 s.", "Its runs, timed or not, include those on the perfect crystal, and the semilocal search for the defect's structures."]}}